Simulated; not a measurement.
{"formula": "Ti3CoRh2", "space_group": "P4/mmm", "property": "orbital make-up of the electronic states", "method": {"name": "r²SCAN, with Löwdin's projections of the states", "program": "our DFT code", "known_error": "In our tests on 61 crystals, our DFT code and VASP agreed within 0.05 eV on a centre and 1 point on a share nine times in ten, but another choice of orbitals often changes a share by 10 to 60% of itself, and typically moves a centre by 0.1 eV, or by 0.3 for an early metal's d and 0.7 for a metal's p."}, "notes": ["Our DFT code projects the states on free atoms' orbitals, made orthogonal by Löwdin's method, and our own script averages over energy, so counts and shares are approximate.", "A shell's centre is the mean energy of the middle 80% of its filled states, over all its element's atoms, and its marks are the means around their 10% and 90% points. Its count includes its share of the bonds, so a formally empty shell has one too.", "Energies are from the Fermi level, and states are counted down to −12 eV, or −17 for Ti 3d. A shell may have gaps between its marks, so its centre is a mean and needn't be a level. Weight in a distant band can pull a mark far out, and the centre too.", "Densities of states are of both spins, and are converged to about 5%, except beside narrow peaks and in dips. Those at the Fermi level are averaged over about 0.1 eV, so beside a steep edge they take in its tail.", "The rest of the states lies in shells that aren't named, such as most elements' outer s, or in no orbital, as between the atoms. Most metals' empty p shells aren't projected on, so their neighbours' counts and shares take in part of that weight.", "The remaining notes are on the crystal's structure and ground state.", "r²SCAN puts the magnetic metals Cr, Fe and Co too low in energy beside many of their compounds, so one that has been made can seem unstable, most of all where that element is among its competing phases.", "r²SCAN can give a metal moments that are too large, or that the real one lacks, and can choose the wrong order."], "values": {"filled_shells": {"Ti 3d": {"electrons_per_atom": 2.8, "centre_eV": -2.62, "lower_mark_eV": -4.8, "upper_mark_eV": -0.4}, "Co 3d": {"electrons_per_atom": 7.7, "centre_eV": -2.77, "lower_mark_eV": -4.3, "upper_mark_eV": -1.5}, "Rh 4d": {"electrons_per_atom": 8.3, "centre_eV": -3.69, "lower_mark_eV": -5.0, "upper_mark_eV": -2.1}}, "states_at_the_fermi_level_per_eV_per_atom": 0.9, "mean_states_per_eV_per_atom_in_ranges_from_the_fermi_level": {"−1.5 to 0 eV": 0.49, "−0.3 to 0 eV": 0.69, "0 to 0.3 eV": 1.14, "0 to 1.5 eV": 1.65}, "shares_at_the_fermi_level_percent": {"Ti 3d": 61, "Rh 4d": 25, "Co 3d": 5, "the rest": 9}, "states_at_the_fermi_level_per_eV_per_atom_of_its_element": {"Ti 3d": 1.1, "Co 3d": 0.26, "Rh 4d": 0.67}}, "structure": {"cell": {"a": 3.04, "c": 9.287}, "sites": [["Ti", "1a", 0, 0, 0], ["Ti", "2g", 0, 0, 0.3424], ["Co", "1d", 0.5, 0.5, 0.5], ["Rh", "2h", 0.5, 0.5, 0.1686]], "relaxed_in": "r²SCAN", "starting_structure": "a calculated one from the Alexandria database"}, "ground_state": {"method": "r²SCAN", "program": "our DFT code", "energy_above_hull_meV_per_atom": 10, "magnetic_order": "antiferromagnetic"}, "notes_on_the_results": {"notes": ["Within 1.5 eV of the Fermi level the density of states, per eV and atom and averaged over about 0.1 eV, is highest (2.18) at +1.10 eV. Within 1.5 eV of the Fermi level it is lowest (0.31) at −1.15 eV."]}, "run_times": {"this_property": ["Our DFT code, r²SCAN single point with density of states (24 atoms, 192 k-points, 900-point k-mesh for the density of states, spin-polarised): 87 s on 16 vCPUs (AMD EPYC)."]}}